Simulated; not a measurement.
{"formula": "Cr3Ir", "space_group": "Pm-3n", "property": "sound speeds, the Debye temperature, and rough estimates of the thermal conductivity", "method": {"name": "Christoffel's equation for sound, starting from the crystal as relaxed in r²SCAN+D3", "program": "dft", "run_in": "r²SCAN+D3", "by_quantity": ["Debye temperature, longitudinal speed of sound, transverse speed of sound: r²SCAN+D3, from the elastic constants"], "in_general": "The elastic constants, from strained cells in the ground state's own method, give the speeds and the Debye temperature. Cahill's model gives the conductivity of a glass, and Slack's formula a rough one for the crystal, with no scattering calculated and the anharmonicity guessed from Poisson's ratio. In our test on 51 measured crystals, with r²SCAN's elastic constants, Slack's was typically off by a factor of 2.6, either way. The ground state's own program gives the stresses. Our own scripts fit the elastic constants to them, and apply the published formulas."}, "structure": {"cell": {"a": 4.688}, "sites": [["Cr", "6c", 0.25, 0, 0.5], ["Ir", "2a", 0, 0, 0]], "relaxed_in": "r²SCAN+D3", "starting_structure": "a measured one from the Crystallography Open Database"}, "values": {"longitudinal_sound_speed_of_a_polycrystal_in_km/s": 5.49, "shear_sound_speed_of_a_polycrystal_in_km/s": 3.18, "Debye_mean_of_the_sound_speeds_in_km/s": 3.51, "highest_sound_speed_in_any_direction_in_km/s": 5.82, "lowest_sound_speed_in_any_direction_in_km/s": 2.92, "acoustic_impedance_of_a_polycrystal_in_MRayl": 61.6, "Debye_temperature_from_the_elastic_constants_in_K": 446, "least_lattice_thermal_conductivity_at_300_K_by_Cahill's_model_in_W/(m_K)": 1.05, "lattice_thermal_conductivity_at_300_K_by_Slack's_formula_in_W/(m_K)": null}, "notes_on_the_results": {"notes": ["Sound, from the elastic constants by the DFT code's r²SCAN+D3: in a polycrystal 5.49 km/s lengthwise and 3.18 in shear, from a bulk modulus of 187 GPa, a shear modulus of 113 GPa and a density of 11.22 g/cm³. Its acoustic impedance is 61.6 MRayl.", "The three waves' speeds in km/s are 5.82, 2.92 and 2.92 along a. Over all directions they range from 2.92 to 5.82.", "Debye temperature: 446 K, from a mean speed of 3.51 km/s, which is over the single crystal's directions and weights the slowest waves most.", "Cahill's model gives 1.05 W/(m K) at 300 K for the conductivity that its lattice would have as a glass, which is roughly the least that it could have.", "In r²SCAN+D3 it is a metal, whose electrons carry and scatter heat, so Slack's estimate is left out."]}, "run_times": {"this_calculation": ["r²SCAN+D3 relaxation in a fixed cell for the elastic constants, 5 runs (8 atoms, 15×15×15 k-mesh, spin-polarised): from 3.8 min (1 step) to 16 min (5 steps) on 16 vCPUs, summing to 57 min."]}}